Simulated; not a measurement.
{"formula": "In2GeSe", "space_group": "I-42d", "property": "point defect", "of": {"defect": "N on Ge's site"}, "method": {"name": "HSE06 supercell at one k-point, with the atoms held where r²SCAN+rVV10 left them after a search in PBEsol, and corrected for its size", "program": "VASP 6.6.1, with our DFT code for the band gap and the permittivities, and pydefect 0.10.1 for the correction", "known_error": "Twenty donors' levels were 0.13 eV from measured ones on average, but the eight deeper than 0.1 eV were 0.3 off and the worst 1.2."}, "notes": ["Charges from +1 to −1 were calculated, in a supercell of 48 atoms whose images lie 11.5 Å apart. There, at one mean-value k-point, away from Γ, VASP relaxed seven defect structures with PBEsol, and then, with r²SCAN+rVV10, the best at each charge that the defect held. A relaxation stops, often at its first step in the second functional, once it is predicted to gain under 4 meV more in the first or 8 meV in the second, and that gain is counted. One that runs out of steps may have up to 50 meV left. The size correction (after Kumagai and Oba) uses a static permittivity of 15.5 to 17.1 by axis, from our DFT code's perturbation theory with r²SCAN. That functional gives this crystal a direct gap of only 0.24 eV, so the permittivity is a rough one, from a coarse k-mesh that avoids the points of high symmetry.", "A shallow level's depth isn't the hybrid's own, since the model takes its mass and permittivity from the study in r²SCAN."], "caution": "Some of these results are doubtful; see the notes after them.", "values": {"host_band_gap_eV": 0.49, "stable_charges": [1, 0], "further_charges_may_be_stable": true, "transition_levels": [{"charges": "+1/0", "above_valence_band_eV": 0.49, "below_conduction_band_eV": 0.0, "kind": "shallow donor"}]}, "structure": {"cell": {"a": 6.122, "c": 12.458}, "sites": [["In", "8d", 0.2283, 0.25, 0.125], ["Ge", "4a", 0, 0, 0], ["Se", "4b", 0, 0, 0.5]], "relaxed_in": "r²SCAN+rVV10", "starting_structure": "a calculated one from the Alexandria database"}, "ground_state": {"method": "r²SCAN+rVV10", "program": "our DFT code", "energy_above_hull_meV_per_atom": 15, "magnetic_order": "none"}, "notes_on_the_results": {"notes": ["VASP then ran HSE06 on two of the defect's structures and on the perfect cell, with the atoms held. Those are the states that were stable in r²SCAN or might become so, and the hybrid hasn't tested any other charge. The valence-band top is the perfect cell's highest level, moved by r²SCAN's step from its k-point to the true top, and the gap of 0.5 eV is HSE06's by our DFT code.", "As the Fermi level rises through the gap, the defect's charge goes from +1 to 0. (+1/0) is shallow: no deeper state of its electron was found, and a hydrogen-like model with a calculated band mass of 0.053 free-electron masses binds it by under 0.01 eV. No negative state was found to be stable in the gap.", "Counting from the valence-band top, the study from r²SCAN+rVV10's energies, in the same gap, has (+1/0) shallow, under 0.01 eV from the conduction-band bottom by a hydrogen-like model.", "At a charge of +1, it has 4 In at 2.25 Å, where Ge had 4 In at 2.59 Å.", "At a charge of −1 the extra electrons spread widely from each of the search's usual starting structures that settled in PBEsol, whose conduction band lies too low. So two distorted starting structures were relaxed again at a k-point where that band lies 0.51 eV higher. The lowest structure that kept those electrons localised wasn't the best at that charge back at the usual k-point. A DX centre isn't ruled out.", "With so narrow a gap in r²SCAN the bands are far from parabolic, so the band mass is rough, and so is a shallow level's depth. Only the nearest neighbours are listed, so longer bonds may be left out.", "The remaining notes are on the crystal's structure and ground state.", "In r²SCAN+rVV10, a gap as narrow as this crystal's is often half the real one, or less."]}, "run_times": {"this_property": ["Our DFT code, r²SCAN single point, 2 runs (8 atoms): 6 s (36 k-points) and 12 s (200 k-points) on 4 vCPUs (AMD EPYC).", "Our DFT code, r²SCAN single point with band energies, 4 runs (8 atoms): from 7 s (75 k-points, bands at 4 k-points) to 19 s (5×5×5 k-mesh, bands at 70 k-points) on 4 vCPUs, summing to 47 s.", "Our DFT code, HSE06 single point with band energies, 2 runs (8 atoms, 75 k-points): 56 s (bands at 1 k-point) and 68 s (bands at 3 k-points) on 16 vCPUs (AMD EPYC).", "Our DFT code, r²SCAN DFPT permittivity and Born charges with their ground state (8 atoms, 32 k-points): 7.5 min on 4 vCPUs (Intel Xeon 6975P-C).", "Our DFT code, r²SCAN DFPT Γ-point phonons with their ground state (8 atoms, 32 k-points): 12 min on 4 vCPUs (Intel Xeon 6975P-C).", "pydefect, finite-size charge corrections, 9 runs: 2 to 3 s each on 4 vCPUs, summing to 21 s.", "Its runs, timed or not, include those on the perfect crystal, and the semilocal search for the defect's structures."]}}